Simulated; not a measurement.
{"compound": "Ru(hfac)3", "formula": "C15H3F18O6Ru", "g_per_mol": 722.2, "ligands_with_charges_guessed_from_their_bond_lengths": {"hfac": "FC(F)(F)C(=O)C=C([O-])C(F)(F)F, bound by 2 O in the start"}, "crystal": "This packing is hypothetical. The start is the measured structure of Cr(hfac)3 (at 91 K, Philip G. Jessop et al., 2002, doi:10.1021/ic020057h; COD 4318157), with its Cr replaced by Ru. A real crystal of the compound, if there is one, may pack or join in another way, which would probably make it less volatile. As it's used here, it's in P2_1/c and is made of molecules, with 4 C15H3F18O6Ru in a primitive cell.", "method": "Plane-wave PAW DFT in VASP 6.6.1, at 520 eV, without spin–orbit coupling. rev-vdW-DF2 relaxed the crystal, with its cell and in its starting symmetry unless a mode at Γ proved clearly unstable, and the free molecule. r²SCAN-D4, r²SCAN+rVV10 and, in all but the dearest crystals, PBE0-D4 are single points on those structures. The compound is taken to stay this crystal and to evaporate whole: melting, other crystal forms, the loss of a ligand and decomposition weren't calculated, so a value doesn't show that it can be sublimed. Each molecule is in a cube that keeps it over 9 Å from its images, with a dipole correction. The crystal's k-mesh is 2×2×1 for its energies, in a primitive cell of 8.8×12.9×19.0 Å, and repeats over at least 10.5 Å for its relaxation. PBE0's exact exchange is cut off at 7 Å in both phases. No larger or smaller molecule was tried in the vapour. Its vibrations weren't calculated, so it has no vapour pressure, and the crystal's stability is untested.", "known_errors": ["In a check against measurements, rev-vdW-DF2 met our marks for enthalpies and temperatures, but missed our mark for changes between like compounds. They're mostly halides, carbonyls, cyclopentadienyls and β-diketonates, with no amide or alkoxide. Some vibrations, single points and gases' shapes were redone after its first scores.", "On 69 measured crystals the enthalpy's mean error was 13% in rev-vdW-DF2, 13% in r²SCAN-D4, 19% in r²SCAN+rVV10 and 11% in PBE0-D4, with biases of +8%, +3%, +17% and +3%. Part of that is the measurements', as two of one compound differ by 13% on average, in the 39 that have several. In rev-vdW-DF2 the change between 92 like pairs was off by 14 kJ/mol (81% of its mean size), with the right sign in 40 of the 53 changes of 10 kJ/mol or more.", "On 29, the kelvins at which a measured pressure is reached were off by 8%, 12%, 8% and 12%, in that order of methods, and the pressures by a mean 1.0, 1.6, 1.0 and 1.7 powers of ten. For the 16 metal-organics, hypothetical packings included, log10 of the calculated pressure over the measured one averaged +1.2, +1.9, +0.1 and +2.4, and 9 M(acac)3's entropies of sublimation were 12 to 20% too high, which r²SCAN+rVV10's high enthalpies offset.", "Hypothetical packings were off by 24% in 25 enthalpies and 15% in 6 temperatures, in rev-vdW-DF2. The worst temperature, ZrBr4's, was off by -44%.", "A second DFT program, our DFT code, repeated 44 early crystals' static energies on the same structures. It differed by a mean 1.5% in r²SCAN+rVV10, but was always lower in rev-vdW-DF2: by 4 to 7% for compounds with carbon, and by up to 18% for halides.", "In small crystals, 680 eV (six tested) or finer grids (five) moved the static energies by 0.6% at most. Another 3 Å on the least vacuum and the mesh's least repeat (eleven) moved them by up to 0.3%, or 2% in SbI3. A larger cell for the vibrations moved six crystals' entropies by up to 1.6%, and their lowest optical modes by up to 7%, but in 39 whose first cell had forces of over 0.04 eV/Å it moved the entropy by up to 6%, and in 17 of those a low mode by 10 to 58%. ", "For a random 30 early molecules of over 35 atoms, a longer search of the gas's shapes, from another seed, gained at most 0.6 kJ/mol (0.3% of the static energy). "], "spin": {"net_unpaired_electrons": "1", "about": "The lowest that was found in r²SCAN, for the molecule in its starting shape. It's held in both phases, with the crystal's molecules parallel.", "others_in_kJ_per_mol_above_it": {"3": 176}}, "sublimation": [{"change": "Ru(hfac)3, crystal → Ru(hfac)3, gas", "static_energy_kJ_per_mol": {"rev-vdW-DF2": 123.6, "r²SCAN-D4": 127.4, "r²SCAN+rVV10": 157.9, "PBE0-D4": 108.7, "range": "49.2 kJ/mol, 38% of their mean size"}, "enthalpy_at_298_K_kJ_per_mol_guessed_as_2RT_less": {"rev-vdW-DF2": 118.6, "r²SCAN-D4": 122.5, "r²SCAN+rVV10": 152.9, "PBE0-D4": 103.8, "range": "49.1 kJ/mol, 39% of their mean size"}}], "parts_of_the_first_static_energy_kJ_per_mol": {"parting_the_rigid_molecules_in_rev-vdW-DF2": 129.9, "their_relaxing_in_the_gas_in_rev-vdW-DF2": -6.4, "the_D4_term_of_r²SCAN-D4": 79.5, "the_D4_term_of_PBE0-D4": 128.9}, "in_rev-vdW-DF2": {"mean_bonds_Å": {"relaxed_crystal": {"Ru–O": 1.995}, "gas": {"Ru–O": 1.993}}, "crystal": {"density_g_per_cm3": 2.222, "short_contacts_between_molecules_Å": {"F···C": 2.92, "F···F": 2.69, "O···H": 2.6, "Ru···F": 3.96}, "space_group": "P2_1/c", "hall_symbol": "-P 2ybc", "cell_Å_and_degrees": [8.794, 12.946, 20.734, 90.0, 113.85, 90.0], "fractional_sites": "Ru 0.7524 0.9812 0.7754; F 0.6770 0.3118 0.8543; F 0.8312 0.2763 0.9654; F 0.9473 0.2950 0.8903; F 0.6327 0.8100 0.9431; F 0.6374 0.9477 0.0058; F 0.8714 0.8744 0.0159; F 0.6063 0.1113 0.5157; F 0.7786 0.9809 0.5578; F 0.8591 0.1382 0.5961; F 0.2238 0.1683 0.6560; F 0.1576 0.0405 0.5795; F 0.1851 0.0121 0.6882; F 0.3260 0.9449 0.8388; F 0.2787 0.8403 0.9118; F 0.3095 0.7781 0.8189; F 0.8279 0.6407 0.6518; F 0.6291 0.7513 0.5948; F 0.6078 0.6518 0.6766; O 0.8020 0.1207 0.8221; O 0.7253 0.9174 0.8585; O 0.7901 0.0357 0.6937; O 0.5112 0.0159 0.7342; O 0.9933 0.9435 0.8210; O 0.6924 0.8492 0.7235; C 0.7491 0.0747 0.9238; C 0.4994 0.0605 0.6195; C 0.9726 0.7951 0.7479; C 0.7863 0.1418 0.8797; C 0.7259 0.9683 0.9112; C 0.6682 0.0553 0.6342; C 0.4335 0.0439 0.6699; C 0.0563 0.8679 0.8004; C 0.8002 0.7906 0.7140; C 0.8120 0.2572 0.8984; C 0.7139 0.8993 0.9692; C 0.7277 0.0727 0.5752; C 0.2474 0.0653 0.6482; C 0.2446 0.8577 0.8424; C 0.7170 0.7070 0.6590; H 0.7436 0.1057 0.9716; H 0.4139 0.0817 0.5663; H 0.0451 0.7364 0.7353"}, "gas": {"Ru(hfac)3": {"search": "The learned potential OrbMol-v2 relaxed 16 shaken starts, with any groups turned, and no other isomer tried. DFT relaxed the shape that it has in the crystal's start, and the potential's lowest. The first ended lower, by 0.3 kJ/mol.", "ligand_atoms_at_bonding_distance": "Ru has 6 O", "dipole_D_in_r²SCAN": 0.16, "structure_Å": "Ru 0.102 0.126 -0.022; F 1.959 -2.954 -2.869; F 3.174 -1.527 -4.015; F 3.786 -2.109 -1.986; F -0.065 3.549 -3.127; F 1.636 2.842 -4.320; F 1.985 3.828 -2.385; F -2.164 -4.214 1.986; F -1.420 -2.665 3.356; F -0.003 -3.953 2.281; F -2.352 -2.080 -3.394; F -3.924 -2.686 -1.983; F -3.714 -0.575 -2.552; F 3.252 0.334 3.360; F 3.380 2.383 2.579; F 2.288 1.982 4.443; F -2.275 2.566 4.030; F -3.363 1.110 2.794; F -2.947 3.123 2.014; O 1.419 -0.999 -1.005; O 0.468 1.704 -1.208; O -0.205 -1.388 1.221; O -1.297 -0.442 -1.312; O 1.536 0.747 1.234; O -1.298 1.143 0.956; C 1.757 0.514 -2.850; C -2.013 -2.363 -0.041; C 0.047 1.654 2.889; C 1.890 -0.688 -2.163; C 1.093 1.631 -2.316; C -1.125 -2.267 1.033; C -2.037 -1.474 -1.120; C 1.295 1.261 2.375; C -1.132 1.591 2.154; C 2.715 -1.829 -2.772; C 1.159 2.977 -3.054; C -1.184 -3.292 2.172; C -3.026 -1.707 -2.270; C 2.567 1.493 3.205; C -2.441 2.110 2.761; H 2.244 0.616 -3.816; H -2.728 -3.182 -0.039; H 0.012 2.084 3.886"}}}, "run_times": ["r²SCAN single point on a molecule, to choose its spin, in VASP, 2 runs (43 atoms): 173 to 877 s each on 16 vCPUs (AMD EPYC, Intel Xeon).", "rev-vdW-DF2 relaxation of a crystal and its cell in VASP, 3 runs (172 atoms): 5,177 to 11,945 s each on 16 vCPUs (AMD EPYC, Intel Xeon).", "single points on a crystal, up to r²SCAN+rVV10, in VASP (172 atoms): 3,404 s on 16 vCPUs (AMD EPYC).", "single points on a crystal, up to PBE0, in VASP (172 atoms): 38,034 s on 32 vCPUs (AMD EPYC).", "rev-vdW-DF2 single point on a molecule in its crystal's shape, in VASP (43 atoms): 1,193 s on 16 vCPUs (AMD EPYC).", "a search of a molecule's shapes, with the learned potential OrbMol-v2 (43 atoms): 78 s on 8 vCPUs (AMD EPYC).", "rev-vdW-DF2 relaxation of a molecule in VASP, 2 runs (43 atoms): 6,534 to 8,510 s each on 16 vCPUs (AMD EPYC, Intel Xeon).", "single points on a molecule, up to r²SCAN+rVV10, in VASP (43 atoms): 3,319 s on 16 vCPUs (AMD EPYC).", "single points on a molecule, up to PBE0, in VASP (43 atoms): 4,967 s on 16 vCPUs (AMD EPYC)."]}